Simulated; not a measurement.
{"formula": "GeS2", "space_group": "P4_2/nmc", "property": "point defect", "of": {"defect": "S vacancy"}, "method": {"name": "HSE06 supercell at one k-point, with the atoms held where r²SCAN+rVV10 left them after a search in PBEsol, and corrected for its size", "program": "VASP 6.6.1, with our DFT code for the band gap and the permittivities, and pydefect 0.10.1 for the correction", "known_error": "Seven anion vacancies' levels were 0.5 eV from measured ones on average."}, "notes": ["Charges from +2 to −2 were calculated, in a supercell of 48 atoms whose images lie 9.8 Å apart. There, at one mean-value k-point, away from Γ, VASP relaxed twelve defect structures with PBEsol, and then, with r²SCAN+rVV10, the best at each charge that the defect held. A relaxation stops, often at its first step in the second functional, once it is predicted to gain under 4 meV more in the first or 8 meV in the second, and that gain is counted. One that runs out of steps may have up to 50 meV left. The size correction (after Kumagai and Oba) uses a static permittivity of 5.2 to 10.1 by axis.", "The remaining notes are on the crystal's structure and ground state.", "A real form can lie above another if it is made at high pressure or temperature. DFT can also misrank two forms, as r²SCAN puts rutile above anatase, and hcp Co above bcc.", "The gap in r²SCAN+rVV10 is typically 20 to 30% too narrow, by our tests."], "caution": "The crystal's structure or ground state is in some doubt; see the notes after the results.", "values": {"host_band_gap_eV": 2.26, "stable_charges": [0, -1], "transition_levels": [{"charges": "0/-1", "above_valence_band_eV": 1.61, "below_conduction_band_eV": 0.65}]}, "structure": {"origin_choice": 2, "cell": {"a": 3.476, "c": 11.006}, "sites": [["Ge", "2a", 0.75, 0.25, 0.75], ["S", "4d", 0.25, 0.25, 0.1221]], "relaxed_in": "r²SCAN+rVV10", "starting_structure": "a calculated one from the Materials Project"}, "ground_state": {"method": "r²SCAN+rVV10", "program": "our DFT code", "energy_above_hull_meV_per_atom": 26, "magnetic_order": "none"}, "notes_on_the_results": {"notes": ["VASP then ran HSE06 on three of the defect's structures and on the perfect cell, with the atoms held. Those are the states that were stable in r²SCAN or might become so, and the hybrid hasn't tested any other charge. The valence-band top is the perfect cell's highest level, moved by r²SCAN's step from its k-point to the true top, and the gap of 2.3 eV is HSE06's by our DFT code.", "As the Fermi level rises through the gap, the defect's charge goes from 0 to −1. (0/−1) lies 1.61 eV above the valence-band top and 0.65 eV below the conduction-band bottom. No positive state was found to be stable in the gap.", "Counting from the valence-band top, the study from r²SCAN+rVV10's energies, in the same gap, has (0/−1) at 1.57 eV.", "At a charge of 0, its 2 nearest Ge (at first 2.24 Å away) move about 0.2 Å inwards. At a charge of −1, with one unpaired electron and 68% of the atoms' spin on two Ge and two S, its 2 nearest Ge (at first 2.24 Å away) move about 0.25 Å inwards.", "The remaining notes are on the crystal's structure and ground state.", "The crystal lies 26 meV per atom above another structure of this formula, a measured one (COD 1528803) in space group I-42d, whose strongest bonds, judged by their lengths, form a three-dimensional network."]}, "run_times": {"this_property": ["Our DFT code, r²SCAN single point, 2 runs (6 atoms): 6 s (64 k-points) and 7 s (288 k-points) on 4 vCPUs (AMD EPYC).", "Our DFT code, r²SCAN single point with band energies, 2 runs (6 atoms, 64 k-points): 7 s (bands at 21 k-points) and 8 s (bands at 67 k-points) on 4 vCPUs (AMD EPYC).", "Our DFT code, HSE06 single point with band energies (6 atoms, 98 k-points, bands at 4 k-points): 30 s on 16 vCPUs (AMD EPYC).", "Our DFT code, r²SCAN single point with band energies (6 atoms, 144 k-points, bands at 4 k-points): 6 s on 4 vCPUs (AMD EPYC).", "Our DFT code, r²SCAN DFPT Γ-point phonons, permittivity and Born charges with their ground state (6 atoms, 128 k-points, 432-point k-mesh for the density and further k-points of its own for the field's response): 29 s on 16 vCPUs (AMD EPYC).", "pydefect, finite-size charge corrections, 13 runs: 2 to 3 s each on 4 vCPUs, summing to 31 s.", "Its runs, timed or not, include those on the perfect crystal, and the semilocal search for the defect's structures."]}}